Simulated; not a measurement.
{"material": "amorphous Sn₅₄Ga₂₄In₂₂ oxide", "family": "amorphous oxide semiconductors", "design": {"base": "Sn", "second": "In", "second_percent": 22, "third": "Ga", "third_percent": 24, "fourth": null, "fourth_percent": 0}, "nominal_atomic_percent": {"Ga": 8.66, "In": 7.94, "O": 63.9, "Sn": 19.49}, "method": "One cell of this glass, which learned potentials quenched from the melt and DFT then relaxed. One cell's values scatter about the glass's. Springs kept the hot anions from pairing. So fast a quench leaves more disorder than a real glass has, and the composition may really crystallise or unmix. VASP then calculated the cells in r²SCAN+rVV10 at one k-point, without spin. A cell counts as relaxed if no force is over 0.15 eV/Å. A learned potential proposes how the ions follow a strain or a field, and directions in which it slides are pinned. That can leave one cell's modulus a fifth too high. The moduli are Voigt's averages, an upper bound. Neighbours are counted within 1.32 times the cation's usual distance to its three nearest anions, and their means are over the cations. The mean bond length averages each kind of bond's median. The formation energy is from the elements' crystals and molecules, whose runs had their own cutoff and k-meshes, with no correction. The electrons' responses are plain r²SCAN's. The spectrum is of independent electrons on a finer mesh, with the empty bands raised by HSE06's shift. Tauc's line is fitted where α is 30,000 to 200,000 per cm, and no gap is given where it ends well below the cells' lowest transitions. The index is at 633 nm, from ε∞ in a finite field, with that spectrum's dispersion.", "check_against_measurements": {"summary": "Against measurements on dense films and bulk glasses of oxides and oxynitrides, this method's mean error, and its root-mean-square error in a change, were: density 1% low and 5% (45 cases); Young's modulus 18% low and 21% (29 cases); index 1% high and 3% (34 cases); dielectric constant κ 3% low and 37% (76 cases); Tauc gap 13% low and 23% (31 cases, and 1 with no value). Over amorphous materials of all sorts, they were 1% high and 2% for 50 bond lengths, and 1% high and 13% for 53 coordination numbers. No formation energy or thermal conductivity was compared.", "properties": {"density": {"bar": "met", "least_change_taken_as_resolved": "12%"}, "Young's modulus": {"bar": "missed, with an error in a change of 21% (23% among films), against a bar of 11% and 64% for predicting no change", "least_change_taken_as_resolved": "26%"}, "refractive index": {"bar": "missed, with an error in a change of 4.1% among films, against a bar of 3.5% and 19% for predicting no change", "least_change_taken_as_resolved": "7%"}, "dielectric constant κ": {"bar": "missed, with an error in a change of 37% (45% among films), against a bar of 15% and 90% for predicting no change", "least_change_taken_as_resolved": "57%"}, "mean bond length": {"bar": "missed, with an error in a change of 2.7% among films, against a bar of 2% and 22% for predicting no change", "least_change_taken_as_resolved": "4%"}, "mean coordination number": {"bar": "missed, with an error in a change of 13% (15% among films), against a bar of 10% and 69% for predicting no change", "least_change_taken_as_resolved": "17%"}}}, "atoms_in_the_cell": {"Ga": 8, "In": 8, "O": 62, "Sn": 19}, "density_g_per_cm3": 6.517, "youngs_modulus_gpa": 123.66, "mean_coordination": 5.743, "mean_bond_length_angstrom": 2.07, "formation_energy_ev_per_atom": -1.822, "bulk_modulus_gpa": 123.828, "shear_modulus_gpa": 46.365, "failures": [], "structure_from_the_learned_potential": {"cubic_cell_side_angstrom": 10.655, "positions_angstrom": {"Ga": [[1.29, 3.294, 6.035], [7.355, 4.352, 7.735], [4.372, 0.288, 2.611], [8.958, 2.731, 4.443], [2.969, 5.274, 3.679], [10.237, 7.724, 0.401], [4.351, 4.546, 7.686], [6.104, 0.66, 0.03]], "In": [[1.983, 8.018, 3.12], [6.098, 3.004, 2.125], [6.618, 0.21, 4.966], [8.513, 2.809, 10.382], [8.169, 7.944, 4.931], [2.595, 6.766, 10.249], [3.297, 2.863, 0.081], [5.23, 8.11, 1.882]], "O": [[1.295, 8.134, 1.031], [1.726, 2.96, 1.577], [0.812, 0.203, 1.863], [4.671, 1.421, 1.105], [2.029, 5.861, 2.199], [7.627, 5.367, 6.168], [3.309, 5.969, 8.266], [7.657, 10.65, 9.581], [9.199, 4.78, 8.038], [0.36, 9.23, 4.081], [2.147, 1.158, 10.138], [4.689, 6.236, 5.802], [7.029, 7.129, 0.947], [2.893, 9.218, 4.663], [9.271, 7.491, 6.725], [3.07, 8.798, 9.662], [9.744, 1.511, 3.235], [3.048, 1.228, 3.487], [6.148, 9.707, 0.921], [4.446, 6.817, 0.419], [5.359, 9.639, 3.563], [3.374, 9.546, 1.775], [4.847, 4.11, 0.843], [1.202, 8.326, 6.81], [2.005, 3.574, 4.162], [5.597, 1.663, 3.683], [7.464, 3.827, 3.776], [9.146, 9.053, 1.25], [2.155, 0.242, 7.349], [4.887, 0.398, 9.194], [10.134, 3.713, 5.513], [4.219, 3.036, 8.8], [1.076, 2.952, 7.909], [1.945, 4.71, 10.304], [6.551, 0.216, 7.148], [7.235, 2.579, 8.508], [3.878, 8.445, 6.912], [7.482, 4.494, 1.018], [6.867, 6.465, 3.592], [3.173, 3.725, 6.311], [9.67, 1.692, 8.98], [9.065, 7.876, 9.582], [6.452, 8.699, 5.746], [9.447, 6.413, 4.244], [9.889, 4.011, 2.744], [4.078, 7.159, 3.34], [9.918, 6.23, 1.388], [0.471, 9.803, 9.577], [6.051, 5.167, 8.778], [2.038, 6.472, 4.771], [7.323, 1.746, 0.955], [8.143, 1.639, 5.732], [6.218, 8.106, 9.067], [8.211, 9.785, 3.966], [10.187, 3.937, 10.493], [0.627, 6.81, 9.321], [4.592, 4.231, 3.772], [4.492, 1.112, 6.025], [1.024, 1.413, 5.175], [9.961, 10.291, 7.214], [5.745, 3.69, 6.586], [0.923, 5.415, 6.942]], "Sn": [[3.908, 2.53, 4.779], [10.366, 8.452, 8.144], [4.68, 8.239, 5.01], [7.533, 8.801, 10.43], [4.684, 9.146, 8.559], [2.51, 6.803, 6.661], [5.317, 1.763, 7.713], [1.994, 9.979, 0.346], [1.417, 10.102, 5.699], [1.158, 1.862, 3.13], [6.106, 5.073, 4.914], [8.462, 5.475, 2.629], [0.854, 0.996, 8.592], [9.677, 5.593, 6.119], [0.625, 4.638, 1.425], [5.98, 5.604, 0.054], [8.359, 0.823, 7.725], [0.435, 4.683, 8.845], [9.748, 10.173, 2.787]]}}, "structure_relaxed_by_dft": {"cubic_cell_side_angstrom": 10.637, "positions_angstrom": {"Ga": [[1.288, 3.29, 6.024], [7.351, 4.344, 7.719], [4.369, 0.281, 2.611], [8.937, 2.743, 4.411], [2.953, 5.269, 3.676], [10.229, 7.697, 0.373], [4.348, 4.552, 7.663], [6.093, 0.659, 0.036]], "In": [[1.989, 8.019, 3.107], [6.076, 3.004, 2.124], [6.616, 0.212, 4.964], [8.507, 2.786, 10.386], [8.152, 7.931, 4.918], [2.601, 6.749, 10.25], [3.29, 2.863, 0.077], [5.252, 8.075, 1.91]], "O": [[1.298, 8.121, 1.029], [1.718, 2.947, 1.572], [0.821, 0.19, 1.864], [4.659, 1.422, 1.106], [2.022, 5.853, 2.183], [7.616, 5.372, 6.149], [3.294, 5.967, 8.266], [7.645, 10.632, 9.565], [9.19, 4.774, 8.02], [0.348, 9.207, 4.081], [2.15, 1.157, 10.127], [4.672, 6.207, 5.812], [7.049, 7.102, 0.954], [2.89, 9.22, 4.654], [9.269, 7.485, 6.696], [3.072, 8.777, 9.651], [9.725, 1.503, 3.216], [3.043, 1.23, 3.482], [6.136, 9.681, 0.928], [4.448, 6.8, 0.447], [5.359, 9.617, 3.568], [3.374, 9.517, 1.776], [4.842, 4.106, 0.828], [1.208, 8.322, 6.814], [1.989, 3.578, 4.149], [5.593, 1.658, 3.685], [7.434, 3.834, 3.761], [9.139, 9.039, 1.238], [2.162, 0.247, 7.339], [4.869, 0.4, 9.183], [10.112, 3.712, 5.499], [4.204, 3.034, 8.782], [1.075, 2.949, 7.902], [1.947, 4.698, 10.283], [6.538, 0.213, 7.136], [7.22, 2.573, 8.511], [3.874, 8.431, 6.903], [7.469, 4.482, 0.999], [6.83, 6.477, 3.574], [3.171, 3.72, 6.296], [9.659, 1.684, 8.972], [9.036, 7.861, 9.541], [6.444, 8.674, 5.754], [9.422, 6.402, 4.214], [9.848, 4.001, 2.739], [4.072, 7.138, 3.352], [9.898, 6.213, 1.373], [0.472, 9.788, 9.556], [6.035, 5.17, 8.747], [2.014, 6.477, 4.764], [7.32, 1.731, 0.984], [8.142, 1.641, 5.725], [6.201, 8.078, 9.08], [8.19, 9.77, 3.951], [10.166, 3.93, 10.476], [0.621, 6.801, 9.312], [4.584, 4.224, 3.757], [4.469, 1.098, 6.022], [1.011, 1.411, 5.168], [9.932, 10.269, 7.185], [5.746, 3.667, 6.557], [0.928, 5.407, 6.928]], "Sn": [[3.912, 2.523, 4.771], [10.343, 8.447, 8.124], [4.67, 8.233, 5.012], [7.531, 8.789, 10.425], [4.682, 9.129, 8.549], [2.502, 6.794, 6.653], [5.301, 1.761, 7.7], [2.0, 9.959, 0.345], [1.407, 10.086, 5.693], [1.156, 1.855, 3.124], [6.093, 5.072, 4.9], [8.431, 5.483, 2.598], [0.863, 1.002, 8.582], [9.669, 5.59, 6.096], [0.617, 4.621, 1.429], [5.977, 5.598, 0.041], [8.345, 0.831, 7.712], [0.438, 4.679, 8.833], [9.734, 10.151, 2.78]]}}, "run_times": ["melt and quench on the learned potential PET-MAD-S 1.6 (with VASP's single points, to correct its pressure), 6 runs (97 atoms): 2,399 to 3,786 s each on 16 vCPUs (AMD EPYC, Intel Xeon).", "r²SCAN+rVV10 relaxation in VASP, 6 runs (97 atoms): 733 to 4,789 s each on 16 vCPUs (AMD EPYC, Intel Xeon).", "r²SCAN response to a field in VASP, 4 runs (97 atoms): 1,570 to 2,890 s each on 16 vCPUs (AMD EPYC, Intel Xeon).", "r²SCAN+rVV10 force constants in VASP, 4 runs (97 atoms): 1,174 to 2,540 s each on 16 vCPUs (AMD EPYC, Intel Xeon).", "r²SCAN+rVV10 elastic constants in VASP, 6 runs (97 atoms): 2,125 to 3,444 s each on 16 vCPUs (AMD EPYC, Intel Xeon).", "HSE06 levels in VASP, 4 runs (97 atoms): 295 to 469 s each on 16 vCPUs (AMD EPYC, Intel Xeon).", "r²SCAN optical spectrum in VASP, 4 runs (97 atoms): 1,021 to 2,043 s each on 16 vCPUs (AMD EPYC, Intel Xeon)."]}